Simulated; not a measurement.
{"material": "amorphous Er₂Ti₂O₇ on 4H-SiC", "family": "amorphous insulators on GaN and silicon carbide", "design": {"channel": "4H-SiC", "host": "Ti", "guest": "Er", "share": 0.5, "nitrogen": 0}, "what": "one cell of amorphous Er₂Ti₂O₇", "formula": "Er18Ti18O63", "method": "Quenched from the melt with the learned potential PET-MAD, which also gave the vibrations, and relaxed with its cell in r²SCAN (our DFT code). The gap with vibrations is from one snapshot, so its difference from the gap at rest is noisy. A gap is at Γ. It passes over one filled level for every 20 anions, and up to as many empty ones that are spread over fewer than ten atoms. The optical permittivity is from r²SCAN in VASP.", "check_against_measurements": {"summary": "Barriers for holes were compared with 18 photoemission values from three groups, mostly of simple oxides on GaN. A change of insulator within one group's values was 0.63 eV off, against 1.03 eV for predicting no change, but among the metal oxides alone it was hardly better than predicting no change. Barriers for electrons failed the same check (1.6 eV off, no better than no change), and oxynitrides, the interface's own dipole and the other properties are unchecked.", "properties": {"barrier for holes": {"bar": "missed, with an error in a change of 0.63 eV, where 0.5 was allowed and predicting no change gives 1.03", "least_change_taken_as_resolved": "0.65 eV"}}, "failed": {"barrier for electrons": "an error in a change of 1.63 eV, against a bar of 0.50 and 1.60 for predicting no change"}}, "known_limit": "Against 12 measured cases on GaN and SiC, ten of this method's conduction edges were within about 0.8 eV, as often high as low. MgO's was about 3 eV too low, and that of an oxide of Al and Ti 1.5 eV too high. So a change in the barrier for electrons between insulators was no better than predicting none. Where our DFT code holds a lanthanide's 4f shell in the core, it uses pslibrary's PAW files with an added f projector. That projector was set by agreement with VASP, so a repeat in VASP isn't wholly independent.", "caveats": ["The learned potential treated Er as Y. DFT has Er with its 4f shell in the core, so the edges leave out any 4f levels.", "By our own rule, a cell is partly crystallised if its cations' strongest Bragg peak is over half a perfect crystal's. Glassy ones have 0.15 to 0.4 of it, and some lie between.", "The hybrid's gaps of these glasses can miss those of real films by about 2 eV either way. Silica's is 9.9 eV against a measured 8.9 (Afanas'ev and Stesmans, 2000), and MgO's barriers on GaN are 2.3 eV for holes and 0.1 for electrons, against a measured 1.2 and 2.8 (Supardan and colleagues, 2019)."], "quench_ps": 14.4, "partly_crystallised": false, "density_g_cm3": 6.391, "optical_permittivity_zz": 4.414, "gap_ev": {"r2scan": 3.428, "hse06": 4.632, "dielectric_dependent_pbe0": 5.173, "dielectric_dependent_pbe0_with_vibrations": 5.426}, "cations": {"Er": {"anions_around": 6.889, "median_bond_angstrom": 2.268}, "Ti": {"anions_around": 5.5, "median_bond_angstrom": 1.931}}, "largest_force_left_ev_angstrom": 0.034, "structure_from_learned_potential": {"lattice_angstrom": [[10.936, 0.0, 0.0], [0.0, 10.936, 0.0], [0.0, 0.0, 10.936]], "sites_fractional": [["Er", 0.6424, 0.3918, 0.3147], ["Er", 0.3878, 0.3416, 0.1302], ["Er", 0.5838, 0.5796, 0.0538], ["Ti", 0.0912, 0.8053, 0.315], ["Ti", 0.1371, 0.3092, 0.3695], ["O", 0.171, 0.5091, 0.7786], ["O", 0.6428, 0.7562, 0.1521], ["Er", 0.3812, 0.5917, 0.368], ["O", 0.5493, 0.2257, 0.5703], ["O", 0.5006, 0.1979, 0.8283], ["O", 0.5244, 0.4618, 0.4655], ["O", 0.7864, 0.5974, 0.7154], ["O", 0.2678, 0.115, 0.765], ["Er", 0.9447, 0.5202, 0.4213], ["O", 0.8842, 0.0892, 0.498], ["O", 0.0236, 0.1697, 0.6994], ["O", 0.481, 0.4159, 0.9554], ["O", 0.1052, 0.6291, 0.0067], ["Ti", 0.6711, 0.9114, 0.7798], ["O", 0.8226, 0.3028, 0.881], ["Ti", 0.703, 0.8975, 0.0621], ["O", 0.564, 0.9973, 0.4047], ["Er", 0.4116, 0.7694, 0.804], ["O", 0.51, 0.9675, 0.0846], ["Ti", 0.4999, 0.3568, 0.8048], ["O", 0.7103, 0.0054, 0.2035], ["Ti", 0.5389, 0.0477, 0.2417], ["Ti", 0.8162, 0.4112, 0.7434], ["O", 0.1559, 0.9461, 0.4319], ["O", 0.5149, 0.2094, 0.2341], ["O", 0.6347, 0.0069, 0.6215], ["O", 0.9865, 0.4213, 0.0664], ["O", 0.5975, 0.7813, 0.6716], ["O", 0.8863, 0.2139, 0.1176], ["O", 0.859, 0.8488, 0.0855], ["Ti", 0.8307, 0.3582, 0.0446], ["Ti", 0.3043, 0.5291, 0.6797], ["O", 0.0909, 0.8587, 0.6498], ["O", 0.2985, 0.3387, 0.3223], ["O", 0.2924, 0.1793, 0.0655], ["Ti", 0.1776, 0.2424, 0.7317], ["O", 0.2548, 0.698, 0.6785], ["O", 0.8293, 0.9422, 0.7262], ["O", 0.498, 0.9497, 0.8115], ["Er", 0.0603, 0.8601, 0.9923], ["Er", 0.0429, 0.6575, 0.7015], ["Ti", 0.8157, 0.6618, 0.871], ["O", 0.9439, 0.8944, 0.3352], ["Er", 0.8024, 0.7478, 0.2758], ["O", 0.3438, 0.348, 0.7059], ["O", 0.0274, 0.0534, 0.963], ["Er", 0.0981, 0.2162, 0.0646], ["O", 0.7151, 0.0074, 0.9225], ["O", 0.6938, 0.3884, 0.1257], ["O", 0.7932, 0.2357, 0.6517], ["O", 0.2825, 0.5025, 0.5216], ["O", 0.9205, 0.4162, 0.6056], ["Ti", 0.5835, 0.8587, 0.5045], ["Ti", 0.2514, 0.0547, 0.3517], ["Ti", 0.6911, 0.1515, 0.5376], ["O", 0.2698, 0.6439, 0.2026], ["O", 0.1232, 0.3011, 0.8786], ["O", 0.1239, 0.1601, 0.2784], ["O", 0.9664, 0.6878, 0.522], ["O", 0.766, 0.5519, 0.3534], ["Er", 0.879, 0.1047, 0.8425], ["Ti", 0.2283, 0.8313, 0.5584], ["Er", 0.3562, 0.8179, 0.1151], ["O", 0.5117, 0.7178, 0.4497], ["O", 0.7382, 0.8182, 0.4613], ["O", 0.6891, 0.7748, 0.8967], ["O", 0.1005, 0.4608, 0.3074], ["O", 0.2084, 0.4264, 0.0766], ["O", 0.3273, 0.1262, 0.4767], ["O", 0.9483, 0.5052, 0.8351], ["O", 0.152, 0.8685, 0.178], ["O", 0.1442, 0.2875, 0.5415], ["O", 0.0049, 0.6675, 0.256], ["Er", 0.4399, 0.073, 0.6534], ["Er", 0.3861, 0.321, 0.5003], ["Er", 0.9169, 0.8925, 0.5486], ["Ti", 0.1372, 0.5588, 0.1612], ["O", 0.4408, 0.6961, 0.9829], ["O", 0.3677, 0.9774, 0.2654], ["O", 0.9556, 0.753, 0.8534], ["O", 0.9578, 0.2961, 0.3957], ["O", 0.7199, 0.2137, 0.3844], ["O", 0.6462, 0.415, 0.7291], ["Er", 0.87, 0.1058, 0.2897], ["Er", 0.3873, 0.0617, 0.9435], ["O", 0.2739, 0.8849, 0.9472], ["Er", 0.6156, 0.5906, 0.5978], ["O", 0.3782, 0.8928, 0.5926], ["Ti", 0.9492, 0.2398, 0.5604], ["Ti", 0.0867, 0.4743, 0.9277], ["O", 0.7745, 0.5511, 0.9842], ["O", 0.4584, 0.569, 0.7297], ["O", 0.4913, 0.5016, 0.2175], ["O", 0.2169, 0.73, 0.4217]]}, "structure_after_r2scan": {"lattice_angstrom": [[10.866, -0.215, -0.029], [-0.215, 10.751, -0.124], [-0.029, -0.124, 10.86]], "sites_fractional": [["Er", 0.6398, 0.3937, 0.3118], ["Er", 0.3867, 0.341, 0.1317], ["Er", 0.5803, 0.5845, 0.055], ["Ti", 0.0914, 0.8031, 0.3168], ["Ti", 0.1369, 0.3084, 0.3711], ["O", 0.1564, 0.4873, 0.7634], ["O", 0.6474, 0.7568, 0.1571], ["Er", 0.3798, 0.589, 0.3665], ["O", 0.5479, 0.2249, 0.5636], ["O", 0.4955, 0.2009, 0.8307], ["O", 0.5244, 0.4627, 0.4633], ["O", 0.7897, 0.6012, 0.7085], ["O", 0.2638, 0.1155, 0.7674], ["Er", 0.9458, 0.5203, 0.4145], ["O", 0.8769, 0.0897, 0.4922], ["O", 0.0174, 0.1685, 0.6957], ["O", 0.4739, 0.4208, 0.9594], ["O", 0.1212, 0.6273, 0.9992], ["Ti", 0.6728, 0.9179, 0.7815], ["O", 0.8194, 0.2991, 0.8745], ["Ti", 0.7132, 0.8951, 0.063], ["O", 0.5794, 0.0077, 0.4103], ["Er", 0.4108, 0.7703, 0.8069], ["O", 0.5054, 0.9712, 0.0859], ["Ti", 0.495, 0.3625, 0.8067], ["O", 0.7144, 0.0102, 0.2023], ["Ti", 0.5435, 0.0509, 0.2409], ["Ti", 0.8123, 0.4089, 0.7373], ["O", 0.1551, 0.9444, 0.4377], ["O", 0.5127, 0.2124, 0.2326], ["O", 0.6316, 0.0105, 0.6286], ["O", 0.9816, 0.4377, 0.07], ["O", 0.5975, 0.7823, 0.6741], ["O", 0.892, 0.2134, 0.1087], ["O", 0.8665, 0.847, 0.087], ["Ti", 0.8295, 0.3579, 0.0414], ["Ti", 0.2977, 0.5279, 0.6788], ["O", 0.0892, 0.8572, 0.6551], ["O", 0.3016, 0.3321, 0.3218], ["O", 0.2913, 0.1716, 0.0716], ["Ti", 0.175, 0.2432, 0.7351], ["O", 0.2464, 0.6942, 0.6874], ["O", 0.833, 0.9484, 0.7255], ["O", 0.4998, 0.9531, 0.8168], ["Er", 0.0675, 0.8559, 0.9918], ["Er", 0.0323, 0.649, 0.6966], ["Ti", 0.8115, 0.6649, 0.8689], ["O", 0.9459, 0.8936, 0.3357], ["Er", 0.8045, 0.7446, 0.2807], ["O", 0.3431, 0.345, 0.7045], ["O", 0.0352, 0.0466, 0.9659], ["Er", 0.1017, 0.2121, 0.0694], ["O", 0.7245, 0.0113, 0.9277], ["O", 0.6939, 0.3843, 0.1238], ["O", 0.7893, 0.2482, 0.6376], ["O", 0.2853, 0.4993, 0.5193], ["O", 0.9297, 0.427, 0.6029], ["Ti", 0.5889, 0.8612, 0.5091], ["Ti", 0.253, 0.0526, 0.3518], ["Ti", 0.6835, 0.1471, 0.519], ["O", 0.274, 0.6437, 0.2024], ["O", 0.1124, 0.2926, 0.8857], ["O", 0.1175, 0.1535, 0.2791], ["O", 0.9655, 0.6917, 0.515], ["O", 0.7672, 0.5517, 0.3511], ["Er", 0.8905, 0.1054, 0.8517], ["Ti", 0.2256, 0.829, 0.5632], ["Er", 0.3549, 0.8182, 0.1154], ["O", 0.5092, 0.7186, 0.452], ["O", 0.7418, 0.8192, 0.4652], ["O", 0.6878, 0.7778, 0.8987], ["O", 0.1107, 0.4657, 0.3133], ["O", 0.2056, 0.4164, 0.082], ["O", 0.3302, 0.1222, 0.481], ["O", 0.9427, 0.5066, 0.8361], ["O", 0.1557, 0.8672, 0.1798], ["O", 0.145, 0.2823, 0.5395], ["O", 0.0015, 0.6616, 0.2527], ["Er", 0.4408, 0.0764, 0.6602], ["Er", 0.387, 0.32, 0.501], ["Er", 0.9239, 0.8986, 0.5489], ["Ti", 0.1364, 0.5542, 0.1606], ["O", 0.4421, 0.6991, 0.9843], ["O", 0.3741, 0.9709, 0.2753], ["O", 0.9592, 0.7519, 0.8527], ["O", 0.9573, 0.2984, 0.3905], ["O", 0.7222, 0.2186, 0.3719], ["O", 0.6406, 0.4192, 0.7281], ["Er", 0.8762, 0.111, 0.2865], ["Er", 0.3859, 0.0607, 0.9449], ["O", 0.2752, 0.8817, 0.9462], ["Er", 0.6119, 0.5922, 0.6004], ["O", 0.3776, 0.8917, 0.6021], ["Ti", 0.9467, 0.244, 0.5588], ["Ti", 0.082, 0.4731, 0.9239], ["O", 0.7634, 0.5503, 0.9768], ["O", 0.4553, 0.5718, 0.7304], ["O", 0.4931, 0.5031, 0.2174], ["O", 0.2159, 0.7262, 0.4231]]}, "run_times": ["r²SCAN and HSE06 on the channel's crystal in our DFT code (8 atoms): 8 s on 16 vCPUs (Intel Xeon).", "melt, quench and vibrations of the glass with PET-MAD, 6 runs (99 atoms): 1,523 to 1,860 s each on 4 vCPUs (AMD EPYC).", "r²SCAN relaxation of the glass in our DFT code, 6 runs (99 atoms): 269 to 565 s each on 16 vCPUs (Intel Xeon).", "levels of the glass in our DFT code, once with HSE06 and twice with dielectric-dependent PBE0, 6 runs (99 atoms): 310 to 851 s each on 16 vCPUs (Intel Xeon).", "melt and quench of the insulator on the channel with PET-MAD, 10 runs (279 atoms): 729 to 2,580 s each on 16 vCPUs (AMD EPYC, Intel Xeon).", "r²SCAN relaxation of the stack in our DFT code, 10 runs (375 atoms): 301 to 792 s each on 16 vCPUs (Intel Xeon)."]}